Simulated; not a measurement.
{"formula": "La3AlS6", "space_group": "Cmc2_1", "property": "refractive index and optical absorption", "method": {"name": "r²SCAN+rVV10 by independent particles, moved to HSE06's gap, without excitons, local fields, phonons or spin–orbit coupling", "program": "dft", "known_error": "In our tests on 54 crystals with direct gaps over 1.2 eV, it missed the refractive index measured below the gap by 3% on average, while Abbe numbers were about a quarter too high, and absorption near the edge was often only half the measured."}, "notes": ["r²SCAN+rVV10 misplaces the f levels of La, so the transitions from or to them are unreliable.", "The onsets share the error of HSE06's gap. In our tests on 150 semiconductors to which it gave 1 to 4 eV, HSE06 missed the measured gap by 0.3 eV on average, and was up to about 1 eV too narrow in ionic ones.", "Coordinates of k are in the reciprocal axes of the conventional cell.", "The remaining notes are on the crystal's structure and ground state.", "The gap in r²SCAN+rVV10 is typically 20 to 30% too narrow, by our tests."], "values": {"refractive_index_at_long_wavelengths": 2.35, "electronic_permittivity": 5.53, "refractive_index_at_589_nm": 2.47, "refractive_index_at_589_nm_by_polarisation": {"along a": 2.48, "along b": 2.44, "along c": 2.49}, "birefringence_at_long_wavelengths": 0.04, "birefringence_at_589_nm": 0.053, "abbe_number": 15, "onset_of_direct_absorption_at_1_per_μm_eV": 3.37, "onset_above_band_gap_eV": 0.31, "onset_of_direct_absorption_at_10_per_μm_eV": 3.96, "direct_absorption_at_589_nm_per_μm": 0, "efficiency_of_an_ideal_solar_cell_0.5_μm_thick_by_direct_absorption_percent": 2.1}, "structure": {"cell": {"a": 11.137, "b": 13.865, "c": 6.699}, "sites": [["La", "4a", 0, 0.1043, 0], ["La", "8b", 0.1857, 0.3983, 0.07], ["Al", "4a", 0, 0.3037, 0.6166], ["S", "4a", 0, 0.2841, 0.2827], ["S", "4a", 0, 0.4567, 0.744], ["S", "8b", 0.1596, 0.2391, 0.7747], ["S", "8b", 0.1606, 0.0219, 0.2862]], "relaxed_in": "r²SCAN+rVV10", "starting_structure": "a calculated one from the Open Quantum Materials Database"}, "ground_state": {"method": "r²SCAN+rVV10", "program": "dft", "energy_above_hull_meV_per_atom": 18, "magnetic_order": "none"}, "notes_on_the_results": {"notes": ["Every transition is moved up by 0.55 eV, which makes the least direct gap 3.06 eV, as in HSE06. That is also its band gap.", "The transition across r²SCAN+rVV10's least direct gap, at the zone-boundary point k = (0, 1, 0), is weak: its Kane energy 2|p|²/m is 0.13 eV, as a mean over polarisations (0.00 along a, 0.00 along b and 0.39 along c). The first transition at that point whose mean Kane energy is 1 eV or more lies 0.43 eV higher.", "Direct absorption that is under 1 per μm, but can still matter in a thick piece, begins at the least direct gap of 3.06 eV.", "Some polarisation reaches 1 per μm at 3.23 eV, and at 3.63 eV all of them do, a spread of 0.40 eV. By axis, it is first reached at 3.36 eV along a, 3.63 eV along b and 3.23 eV along c.", "Up to 10 eV, the mean ε₂, smoothed, has a peak of 9.2 at 7.0 eV.", "Sunlight (AM1.5G) offers 1.5 mA/cm² above the band gap of 3.06 eV, of which a film 500 nm thick on a mirror, with no reflection at its front, absorbs 0.8. With only the radiative loss of a perfect absorber with that gap, a film's efficiency would be 2.1%."]}, "run_times": {"this_property": ["HSE06 single point (20 atoms, 16 k-points): 23 s on 16 vCPUs (AMD EPYC).", "r²SCAN+rVV10 single point with independent-particle optics, 2 runs (20 atoms, 48 k-points): 87 s (1 k-point for the optics, 113 empty bands) and 31 min (166 empty bands) on 4 vCPUs (AMD EPYC).", "Together these used 2.3 vCPU-hours."]}}